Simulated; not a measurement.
{"material": "amorphous SiO₂/largely crystalline HfO₂ with an oxide layer of 50% Ce and 50% Gd, at 10.9×10¹⁴ cations/cm²", "family": "thinner and thicker dipole layers between amorphous silica and largely crystalline hafnia", "design": {"dopant": "Ce", "codopant": "Gd", "share": 50, "cations": 12}, "added_cations_1e14_per_cm2": {"Ce": 5.44, "Gd": 5.44}, "method": "Learned potentials made this structure. NEP89 quenched the two films, and PET-MAD relaxed them, and then, with every mass set to 25 u, melted the middle of the stack at 5000 K, held it at 3200 K for 4.5 ps, cooled it to 1400 K in 9 ps and then to 100 K, and relaxed it. r²SCAN in VASP at 420 eV (PAW, Γ point, dipole correction) then relaxed it for up to 12 steps, towards 0.12 eV/Å. Atoms tagged 0 stayed where the potentials put them, and those tagged 2 moved as one body. A threshold shift is the vacuum step of a blank, which is the same stack with a layer of HfO₂, less this stack's. The learned potential is poor for open 4f shells, so it melted Y in place of Gd, and only the DFT relaxation tells the two apart. There Gd is trivalent, with its 4f electrons held in the core, so their levels are left out of the gap. Our DFT code has no PAW file of Eu, Gd or Yb with 4f in the core, so VASP calculated these cells. The undoped ones are our DFT code's. The blank's layer has as many cations as this one. What HSE06 adds to the blank is taken from a blank with eight. No cell was tested for whether bonds still join the silica to the hafnia.", "check_against_measurements": "At this dose the method failed its check. With La, Al and Y, mean shifts from the blank were 0.37 V off, where predicting no shift gives 0.29, though the three came out in the measured order. From the stack with no layer, which wasn't the check's zero, they were 0.20 V off. The measured values were interpolated or scaled from other doses, and the other elements and quantities are unchecked at this one. No measured shift was compared for Ce. Measured with Gd alone, in other stacks: about −0.35 V from a cap of unknown dose, though +0.11 V without the gate's silicon overlayer (Caraveo-Frescas et al., Applied Physics Letters, 2012).", "limits": "There is no silicon channel, gate metal or fixed charge, and the layer was put at the interface by hand. The potentials have no explicit long-range electrostatics. PET-MAD's energies favour large dipoles more than r²SCAN's do, so it probably exaggerates differences between layers. The slab's free faces can set its gap. The melt's height is fixed by an assumed volume for each oxide, which the added thickness mostly repeats.", "note": "This is one small glass. Its step scatters from glass to glass by 0.6 to 1.2 V, depending on the layer, so only the mean of many is a prediction. A state's shares are of its weight inside VASP's PAW spheres, and another division would give other shares.", "zero_of_the_shifts": "The blank only adds HfO₂ to HfO₂, which should shift nothing, yet its vacuum step lies 0.41 ± 0.05 V from that of the stack with no layer, for an unknown cause. So the zero of these shifts is unsure by about that much, and those from the blank were mostly more negative than the measured ones.", "threshold_shift_of_all_cells_V": {"mean": -0.702, "standard_error": 0.07, "cells": 125, "mean_from_the_stack_with_no_layer": -0.285}, "r2SCAN": {"vacuum_step_hafnia_less_silica_eV": -0.29, "slab_gap_eV": 1.528, "highest_filled_state_shares": {"O": 0.95, "Si": 0.0, "Hf": 0.05, "Ce": 0.0, "Gd": 0.0}, "lowest_empty_state_shares": {"O": 0.01, "Si": 0.0, "Hf": 0.0, "Ce": 0.99, "Gd": 0.0}, "threshold_shift_V": -0.454, "largest_force_left_eV_per_angstrom": 0.396, "dopants": {"Ce": {"effective_coordination_number": 5.64, "oxygen_bond_angstrom": 2.253, "share_of_its_oxygens_on_Si": 0.3, "share_of_its_oxygens_on_Hf": 0.41}, "Gd": {"effective_coordination_number": 5.44, "oxygen_bond_angstrom": 2.3, "share_of_its_oxygens_on_Si": 0.37, "share_of_its_oxygens_on_Hf": 0.41}}, "Si_O_Si_bridges": 42, "oxygens_on_one_Si": 12, "O_O_bonds": 0}, "structure_from_the_learned_potentials": {"cell_angstrom": [10.5, 10.5, 31.0], "elements": "O O O Si O Si O Si O O O Si Si O Si O Si O O Si O O O Si Si O O O Si Si O Si O Si O Si O Si O Si O O Si O Si O O O O Si O O O O O O O O O O Si O Si O Si O O O O O Si O Hf Hf O Hf O O O O O O Hf O Hf Hf O Hf O Hf O O O O O Hf Hf Hf O O Hf O Hf O O O O Hf Hf O O O Hf O O O Hf O O Hf O O O Hf O O O O O O Hf O Hf O O O Hf O O Hf O O Hf O Ce Ce Ce O O O Gd O Gd O O Ce O Ce O O Gd O O O O O Gd Ce O Gd O O O O O O Gd", "tags": "111010011010001111101001000000111001010101100100101101010011110010001110222112122122121111221112111212121121212122121122212221212111212212121221111111111111111111111111111111111", "positions_angstrom": [[2.672, 5.707, 10.08], [2.326, 9.134, 12.72], [4.496, 0.736, 10.0], [3.048, 6.274, 8.62], [5.81, 5.752, 10.0], [3.704, 4.766, 6.154], [3.866, 1.414, 7.665], [3.08, 1.361, 10.544], [8.785, 9.565, 14.428], [5.513, 8.206, 5.54], [6.894, 5.138, 12.381], [8.765, 9.824, 6.472], [5.03, 0.634, 8.482], [2.208, 0.648, 5.716], [1.247, 8.307, 11.888], [5.78, 10.08, 12.389], [5.642, 7.176, 9.232], [8.327, 1.59, 10.036], [0.097, 2.008, 11.121], [8.962, 6.721, 6.664], [3.073, 4.896, 12.703], [8.94, 5.704, 7.943], [10.147, 10.12, 5.628], [2.128, 5.479, 11.555], [7.987, 1.631, 8.459], [7.657, 6.452, 5.693], [0.04, 3.918, 9.1], [5.44, 9.821, 7.59], [5.764, 9.775, 5.983], [8.961, 4.293, 8.74], [1.377, 6.726, 12.219], [6.093, 8.553, 11.995], [10.058, 10.196, 9.891], [3.611, 1.467, 6.064], [2.461, 5.691, 5.551], [6.65, 4.621, 10.823], [8.666, 0.412, 7.662], [9.498, 0.859, 10.845], [1.766, 6.825, 7.798], [1.027, 9.728, 9.375], [6.324, 6.992, 7.737], [8.117, 4.483, 10.095], [3.324, 1.952, 13.733], [6.371, 1.542, 8.532], [6.106, 6.777, 6.132], [2.356, 9.413, 16.484], [8.414, 3.063, 7.81], [5.112, 5.533, 5.728], [2.048, 0.254, 10.052], [1.471, 6.856, 6.189], [6.043, 8.301, 10.331], [1.315, 8.371, 10.222], [4.819, 0.511, 5.388], [3.491, 1.589, 12.101], [8.879, 8.308, 7.068], [5.887, 3.234, 10.916], [3.632, 4.993, 7.775], [3.628, 3.132, 5.742], [10.259, 8.675, 12.362], [6.849, 5.036, 14.945], [8.859, 9.238, 12.869], [7.008, 5.716, 19.892], [1.202, 9.896, 6.134], [1.726, 8.403, 5.655], [7.751, 4.495, 13.67], [1.096, 9.805, 7.739], [4.09, 7.516, 8.818], [7.354, 10.024, 5.656], [3.285, 6.926, 15.055], [2.36, 2.74, 10.005], [0.839, 3.233, 10.349], [10.402, 6.494, 5.922], [4.177, 9.377, 25.178], [9.434, 9.372, 25.19], [5.324, 0.624, 25.612], [3.188, 9.42, 21.433], [1.083, 4.142, 18.301], [0.398, 2.372, 23.794], [4.342, 0.618, 21.735], [5.649, 5.876, 23.793], [5.32, 4.126, 25.607], [4.648, 2.298, 19.918], [4.173, 5.873, 25.178], [8.18, 2.372, 23.607], [5.84, 0.651, 20.251], [1.515, 0.624, 24.076], [7.05, 4.059, 21.905], [0.529, 7.522, 20.128], [1.988, 5.916, 19.959], [8.413, 5.85, 21.454], [0.4, 9.373, 23.795], [8.175, 5.875, 23.607], [1.849, 4.154, 21.959], [6.158, 3.839, 17.995], [4.486, 4.877, 16.112], [1.51, 7.622, 24.072], [6.015, 3.863, 20.019], [3.308, 2.436, 21.482], [4.275, 7.577, 21.434], [2.884, 0.628, 25.551], [0.592, 0.701, 20.23], [0.077, 7.618, 25.605], [3.145, 5.924, 21.546], [5.319, 7.624, 25.609], [5.382, 8.941, 15.812], [7.046, 0.587, 21.972], [8.138, 0.624, 25.569], [1.293, 2.743, 16.984], [4.174, 2.373, 25.18], [4.474, 6.474, 18.401], [2.923, 5.87, 23.589], [9.883, 5.825, 19.961], [1.511, 4.122, 24.073], [2.929, 9.384, 23.59], [1.711, 4.617, 15.919], [5.655, 9.376, 23.799], [8.53, 2.367, 21.527], [1.785, 0.555, 21.943], [2.88, 4.125, 25.546], [9.432, 2.369, 25.19], [0.395, 5.871, 23.79], [1.748, 7.706, 21.874], [8.134, 7.624, 25.564], [6.765, 4.124, 24.089], [0.077, 4.12, 25.608], [7.219, 2.243, 20.002], [2.927, 2.371, 23.589], [10.002, 9.365, 19.693], [2.881, 7.626, 25.541], [9.593, 0.565, 21.669], [8.465, 9.374, 21.434], [1.949, 2.337, 20.106], [9.429, 5.87, 25.189], [3.184, 2.131, 16.999], [8.134, 4.123, 25.563], [8.184, 9.381, 23.608], [0.582, 4.115, 20.276], [0.081, 0.621, 25.61], [4.368, 4.364, 21.246], [6.769, 0.625, 24.093], [7.058, 7.65, 21.863], [5.654, 2.374, 23.8], [6.764, 7.625, 24.09], [2.015, 9.595, 19.778], [5.864, 7.689, 19.827], [2.548, 6.019, 17.331], [8.799, 1.278, 14.928], [3.854, 0.676, 14.568], [9.938, 2.42, 19.988], [6.847, 1.234, 15.586], [5.21, 2.578, 16.402], [0.986, 0.917, 18.06], [6.255, 5.766, 17.103], [6.94, 7.736, 17.844], [9.272, 4.92, 13.777], [4.662, 5.56, 14.054], [5.522, 0.68, 17.951], [3.659, 9.013, 14.521], [9.572, 4.145, 21.783], [8.834, 0.319, 12.229], [0.762, 4.255, 14.032], [4.545, 9.555, 19.76], [7.203, 9.594, 19.837], [0.932, 4.348, 11.529], [10.247, 2.652, 15.647], [1.846, 2.404, 14.038], [5.956, 1.745, 12.418], [6.906, 9.772, 16.971], [5.134, 7.565, 12.898], [0.302, 9.422, 17.398], [0.894, 7.41, 18.056], [8.969, 10.496, 16.812], [7.684, 8.3, 12.316], [4.632, 2.95, 13.983], [7.642, 2.852, 13.482], [9.54, 7.644, 21.601], [3.281, 0.125, 18.015]]}, "structure_after_r2SCAN": {"cell_angstrom": [10.5, 10.5, 31.0], "elements": "O O O Si O Si O Si O O O Si Si O Si O Si O O Si O O O Si Si O O O Si Si O Si O Si O Si O Si O Si O O Si O Si O O O O Si O O O O O O O O O O Si O Si O Si O O O O O Si O Hf Hf O Hf O O O O O O Hf O Hf Hf O Hf O Hf O O O O O Hf Hf Hf O O Hf O Hf O O O O Hf Hf O O O Hf O O O Hf O O Hf O O O Hf O O O O O O Hf O Hf O O O Hf O O Hf O O Hf O Ce Ce Ce O O O Gd O Gd O O Ce O Ce O O Gd O O O O O Gd Ce O Gd O O O O O O Gd", "tags": "111010011010001111101001000000111001010101100100101101010011110010001110222112122122121111221112111212121121212122121122212221212111212212121221111111111111111111111111111111111", "positions_angstrom": [[2.663, 5.69, 10.043], [2.455, 9.172, 12.508], [4.475, 0.715, 9.989], [3.048, 6.274, 8.62], [5.752, 5.668, 9.953], [3.704, 4.766, 6.154], [3.866, 1.414, 7.665], [3.079, 1.384, 10.518], [9.022, 9.54, 14.492], [5.513, 8.206, 5.54], [6.974, 5.26, 12.279], [8.765, 9.824, 6.472], [5.03, 0.634, 8.482], [2.208, 0.648, 5.716], [1.33, 8.293, 11.811], [5.836, 10.03, 12.312], [5.646, 7.123, 9.223], [8.344, 1.57, 10.035], [0.117, 2.008, 11.123], [8.962, 6.721, 6.664], [3.135, 4.844, 12.604], [8.94, 5.704, 7.943], [10.147, 10.12, 5.628], [2.17, 5.459, 11.512], [7.987, 1.631, 8.459], [7.657, 6.452, 5.693], [0.04, 3.918, 9.1], [5.44, 9.821, 7.59], [5.764, 9.775, 5.983], [8.961, 4.293, 8.74], [1.476, 6.722, 12.217], [6.232, 8.523, 11.932], [10.068, 10.174, 9.9], [3.611, 1.467, 6.064], [2.461, 5.691, 5.551], [6.641, 4.586, 10.808], [8.666, 0.412, 7.662], [9.522, 0.852, 10.841], [1.766, 6.825, 7.798], [1.039, 9.726, 9.365], [6.324, 6.992, 7.737], [8.101, 4.464, 10.072], [3.458, 2.088, 13.676], [6.371, 1.542, 8.532], [6.106, 6.777, 6.132], [2.427, 9.7, 15.846], [8.414, 3.063, 7.81], [5.112, 5.533, 5.728], [2.037, 0.264, 10.051], [1.471, 6.856, 6.189], [6.173, 8.219, 10.296], [1.328, 8.334, 10.154], [4.819, 0.511, 5.388], [3.385, 1.732, 12.06], [8.879, 8.308, 7.068], [5.963, 3.178, 11.062], [3.632, 4.993, 7.775], [3.628, 3.132, 5.742], [10.373, 8.673, 12.357], [6.978, 4.951, 14.787], [9.0, 9.231, 12.924], [7.549, 5.97, 19.436], [1.202, 9.896, 6.134], [1.726, 8.403, 5.655], [7.948, 4.682, 13.5], [1.096, 9.805, 7.739], [4.09, 7.516, 8.818], [7.354, 10.024, 5.656], [3.547, 7.074, 14.941], [2.346, 2.74, 9.914], [0.85, 3.225, 10.321], [10.402, 6.494, 5.922], [4.72, 9.623, 24.699], [9.977, 9.618, 24.711], [5.867, 0.87, 25.133], [3.698, 9.67, 20.98], [1.586, 4.35, 17.866], [0.941, 2.618, 23.314], [4.848, 0.862, 21.278], [6.193, 6.122, 23.314], [5.863, 4.372, 25.128], [5.165, 2.587, 19.521], [4.716, 6.119, 24.698], [8.723, 2.618, 23.128], [6.33, 0.915, 19.816], [2.058, 0.87, 23.596], [7.591, 4.329, 21.465], [1.034, 7.802, 19.706], [2.483, 6.166, 19.497], [8.952, 6.102, 20.993], [0.944, 9.619, 23.316], [8.718, 6.121, 23.127], [2.37, 4.395, 21.475], [6.718, 4.032, 17.679], [4.782, 5.069, 16.058], [2.053, 7.868, 23.592], [6.527, 4.126, 19.676], [3.79, 2.666, 21.011], [4.785, 7.839, 21.038], [3.427, 0.874, 25.071], [1.096, 0.935, 19.755], [0.62, 7.864, 25.126], [3.666, 6.182, 21.084], [5.863, 7.87, 25.129], [5.188, 9.341, 16.046], [7.577, 0.809, 21.509], [8.681, 0.87, 25.089], [1.734, 2.875, 16.584], [4.718, 2.619, 24.7], [5.02, 6.652, 18.228], [3.466, 6.116, 23.109], [10.42, 6.074, 19.529], [2.054, 4.368, 23.593], [3.472, 9.63, 23.111], [2.138, 4.83, 15.529], [6.198, 9.622, 23.319], [9.06, 2.596, 21.069], [2.311, 0.808, 21.459], [3.424, 4.371, 25.067], [9.975, 2.615, 24.71], [0.938, 6.117, 23.31], [2.269, 7.94, 21.412], [8.678, 7.87, 25.084], [7.308, 4.37, 23.61], [0.62, 4.366, 25.128], [7.712, 2.49, 19.613], [3.471, 2.617, 23.11], [10.456, 9.598, 19.237], [3.424, 7.872, 25.061], [10.118, 0.799, 21.189], [8.969, 9.634, 20.965], [2.445, 2.554, 19.616], [9.972, 6.116, 24.71], [3.611, 2.27, 16.67], [8.677, 4.369, 25.084], [8.727, 9.627, 23.128], [1.075, 4.348, 19.844], [0.624, 0.867, 25.131], [4.878, 4.634, 20.842], [7.313, 0.871, 23.613], [7.588, 7.896, 21.404], [6.197, 2.62, 23.32], [7.308, 7.871, 23.611], [2.485, 9.774, 19.341], [6.363, 7.944, 19.463], [2.941, 6.172, 17.081], [9.161, 1.528, 14.709], [4.275, 0.815, 14.263], [10.45, 2.658, 19.535], [7.057, 1.335, 14.963], [5.664, 2.811, 16.178], [1.356, 1.082, 17.593], [6.747, 5.966, 16.848], [7.507, 8.006, 17.302], [9.364, 5.359, 13.68], [4.726, 5.555, 13.956], [6.024, 0.999, 17.605], [3.855, 9.144, 14.229], [10.089, 4.382, 21.318], [8.909, 0.308, 12.258], [0.814, 4.464, 13.922], [5.033, 9.792, 19.321], [7.678, 9.84, 19.374], [0.945, 4.356, 11.49], [10.405, 3.048, 15.515], [2.006, 2.427, 14.268], [6.172, 1.688, 12.66], [7.18, 9.98, 16.579], [5.28, 7.547, 12.836], [0.494, 9.615, 16.925], [1.334, 7.664, 17.631], [9.179, 11.002, 16.56], [7.803, 8.326, 12.362], [4.722, 3.157, 13.874], [8.103, 3.058, 13.251], [10.056, 7.905, 21.143], [3.766, 0.137, 17.441]]}, "run_times": ["melt and quench of 2 cells with the learned potential PET-MAD, 64 runs (177 atoms): 2,506 to 5,642 s each on 4 vCPUs (AMD EPYC, Intel Xeon).", "r²SCAN relaxation in VASP, 128 runs (177 atoms): 2,319 to 20,330 s each on 16 vCPUs (AMD EPYC, Intel Xeon).", "HSE06 single point in VASP, 4 runs (177 atoms): 1,984 to 5,320 s each on 16 vCPUs (AMD EPYC)."]}